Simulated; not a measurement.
{"formula": "Ti5AuIn4", "space_group": "P4/mmm", "property": "relaxed structure and formation energy", "method": {"name": "r²SCAN", "program": "our DFT code", "known_error": "On alloys and other crystals with few anions or none in our tests, it missed measured formation enthalpies by 0.05 eV per atom and volumes by 1.5% on average. Its competing phases and elements may have used any of our builds. Put on one zero, their energies agreed within 0.13 meV per atom in nine of ten, but about one magnetic run in fifty ended in another state."}, "notes": ["A learned potential took the relaxation's first steps, and DFT finished it. No distortion of lower symmetry was looked for, except any that an order of spins or orbitals brings, so the crystal may be unstable against one.", "The values with spin–orbit coupling rest on a further run, with no atom moved and the spins started along c. All the others leave it out. In our tests on six compounds, our DFT code and VASP differed by 0.01 eV per atom on average in the coupling's effect on the formation energy.", "The hull is built from a list of measured and predicted phases of these elements, in the same method. Most of those were relaxed by a learned potential and then loosely by DFT, which in a few left the potential's cell as it was.", "In our tests the cohesive energies of 22 transition metals missed by 0.4 eV per atom on average, and a compound carries its elements' errors in proportion.", "The states at the Fermi level are averaged over about 0.1 eV.", "A label such as Ti1 counts that element's sites, in the structure's order.", "The formation energy is relative to ω-Ti (lower in r²SCAN than its usual form), fcc Au and tetragonal In.", "Our list of phases has no other structure of this formula, so none was compared.", "r²SCAN can give a metal moments that are too large, or that the real one lacks, and can choose the wrong order."], "caution": "Some of these results are doubtful; see the notes after them.", "structure": {"cell": {"a": 2.975, "c": 21.036}, "sites": [["Ti", "1a", 0, 0, 0], ["Ti", "2g", 0, 0, 0.2034], ["Ti", "2g", 0, 0, 0.4091], ["Au", "1d", 0.5, 0.5, 0.5], ["In", "2h", 0.5, 0.5, 0.1018], ["In", "2h", 0.5, 0.5, 0.3054]], "relaxed_in": "r²SCAN", "before_relaxation": {"source": "a calculated one from the Alexandria database", "space_group": "P4/mmm", "cell": {"a": 2.995, "c": 20.884}, "sites": [["Ti", "1a", 0, 0, 0], ["Ti", "2g", 0, 0, 0.2043], ["Ti", "2g", 0, 0, 0.4088], ["Au", "1d", 0.5, 0.5, 0.5], ["In", "2h", 0.5, 0.5, 0.1022], ["In", "2h", 0.5, 0.5, 0.3066]]}}, "values": {"formation_energy_eV_per_atom": -0.3, "energy_above_hull_meV_per_atom": 18, "cohesive_energy_eV_per_atom": 3.94, "band_gap_eV": 0.0, "states_at_fermi_level_per_eV_per_atom": 0.58, "unenhanced_sommerfeld_coefficient_mJ_per_K2_per_mol_of_atoms": 1.36, "density_g_per_cm3": 7.99, "volume_Å3_per_atom": 18.62, "magnetic_order": "antiferromagnetic", "kind_of_order_is_decided_in_this_method": false, "net_moment_μB_per_formula_unit": 0.0, "formation_energy_with_spin_orbit_eV_per_atom": -0.312, "band_gap_with_spin_orbit_eV": 0.0, "states_at_fermi_level_with_spin_orbit_per_eV_per_atom": 0.58, "dimensions_of_bonding": 3, "is_polar": false, "nearest_neighbours_Å": {"Ti–Au": 2.84, "In–In": 2.97, "Ti–Ti": 2.97}, "neighbours": {"Ti1": "4 Ti at 2.97 Å and 8 In at 3.00 Å [cuboctahedron]", "Ti2": "4 Ti at 2.97 Å and 8 In at 3.00 Å [cuboctahedron]", "Ti3": "4 Au at 2.84 Å, 4 Ti at 2.97 Å and 4 In at 3.03 Å [cuboctahedron]", "Au": "8 Ti at 2.84 Å and 4 Au at 2.97 Å [cuboctahedron]", "In1": "4 In at 2.97 Å and 8 Ti at 3.00 Å [cuboctahedron]", "In2": "4 In at 2.97 Å and 8 Ti (4 at 3.00 and 4 at 3.03 Å) [cuboctahedron]"}, "lowest_mixture_of_other_formulas": [{"formula": "TiIn", "space_group": "P4/mmm", "share_of_atoms": 0.6, "formation_energy_eV_per_atom": -0.263, "structure_is_from": "the Materials Project"}, {"formula": "Ti2AuIn", "space_group": "I4/mmm", "share_of_atoms": 0.4, "formation_energy_eV_per_atom": -0.399, "structure_is_from": "our own calculations"}], "energy_above_that_mixture_meV_per_atom": 18}, "notes_on_the_results": {"notes": ["The magnetic order is undecided, since the lowest states are too close to rank with confidence."]}, "run_times": {"relaxation_and_ground_state": ["The learned potential PET-MAD, first guess at the structure, which DFT may not use (10 atoms): 12 s on 4 vCPUs (Intel Xeon).", "Our DFT code, r²SCAN single point (10 atoms, 64 k-points, spin-polarised): 3.6 min on 4 vCPUs (AMD EPYC).", "Our DFT code, r²SCAN relaxation, 4 runs (spin-polarised, 5 steps): from 21 s (10 atoms, 196 k-points) to 67 s (20 atoms, 98 k-points) on 16 vCPUs (AMD EPYC), summing to 3.1 min.", "Our DFT code, r²SCAN single point, 16 runs (light settings): from 10 s (10 atoms, 162 k-points) to 40 s (20 atoms, 81 k-points, spin-polarised) on 4 vCPUs (AMD EPYC), summing to 6.9 min.", "Our DFT code, r²SCAN single point, 21 runs (spin-polarised): from 13 s to 99 s (both of those: 20 atoms, 98 k-points, light settings) on 16 vCPUs (AMD EPYC), summing to 12 min.", "Our DFT code, r²SCAN single point with band energies (20 atoms, 288 k-points, bands at 104 k-points, spin-polarised): 74 s on 16 vCPUs (AMD EPYC).", "Our DFT code, r²SCAN single point with density of states (20 atoms, 98 k-points, 784-point k-mesh for the density of states, spin-polarised): 67 s on 16 vCPUs (AMD EPYC).", "Our DFT code, r²SCAN+SOC single point with density of states (20 atoms, 98 k-points, 784-point k-mesh for the density of states): 3.4 min on 16 vCPUs (AMD EPYC).", "Together these used 6.2 vCPU-hours."]}}